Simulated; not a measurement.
{"formula": "FePt", "space_group": "P4/mmm", "property": "relaxed structure and ground state", "method": {"name": "PBE+D3", "program": "dft", "in_general": "The crystal is relaxed with density functional theory in a plane-wave PAW code, using PBE+D3, with spin. That is PBE, a GGA functional, with the D3(BJ) correction for dispersion forces. DFT starts from a learned potential's guess (PET-MAD or PET-OMat) where that lies near the starting structure, and from the starting structure too where the guess goes far. A few collinear magnetic orders are tried wherever a moment survives, and the relaxation keeps the starting symmetry unless such an order lowers it. All this is at 0 K, for perfectly ordered crystals, without zero-point energy, spin–orbit coupling or a Hubbard U."}, "values": {"volume_Å3_per_atom": 13.53, "density_g_per_cm3": 15.4, "formation_energy_eV_per_atom": -0.206, "band_gap_eV": 0.0, "magnetic_order": "antiferromagnetic", "net_spin_moment_μB_per_formula_unit": 0.0, "largest_atomic_spin_moment_μB": 2.94}, "structure": {"cell": {"a": 2.727, "c": 3.638}, "sites": [["Fe", "1a", 0, 0, 0], ["Pt", "1d", 0.5, 0.5, 0.5]], "relaxed_in": "PBE+D3", "starting_structure": "a measured one from the Crystallography Open Database", "before_relaxation": {"space_group": "P4/mmm", "cell": {"a": 2.722, "c": 3.7}, "sites": [["Fe", "1a", 0, 0, 0], ["Pt", "1d", 0.5, 0.5, 0.5]]}}, "measured": ["Measured at an unlisted temperature: a = 2.722 Å and c = 3.700 Å (Yuasa et al., Journal of the Physical Society of Japan 63, 3129, 1994; COD 1540807). The relaxed volume is 1.3% smaller."], "notes_on_the_results": {"notes": ["Relaxed FePt: space group P4/mmm, 2 atoms in the primitive cell, 13.53 Å³ per atom, 15.40 g/cm³", "Neighbours: Fe has 8 Pt at 2.65 Å and 4 Fe at 2.73 Å [cuboctahedron]. Pt has 8 Fe at 2.65 Å and 4 Pt at 2.73 Å [cuboctahedron].", "Formation energy: −0.206 eV per atom, from ferromagnetic bcc Fe (space group Im-3m) and fcc Pt (space group Fm-3m).", "Magnetism: antiferromagnetic, with no net moment. Spins are parallel out to 2.73 Å, and opposed in all of the Fe–Fe pairs at 3.64 Å and in none at 3.86 Å. The spins form alternating (001) layers, 3.6 Å apart. The moments within atomic spheres, whose radii are about 0.4 of each atom's shortest bond and so grow with it, are Fe ±2.94 μB.", "This is the lowest state found from ten collinear starts. On the structure relaxed from parallel spins, rougher runs with fewer k-points give the states these energies in meV per Fe, by the share of Fe–Fe pairs that are opposed: parallel, 0; this order (none at 2.70 Å, all at 3.73 Å and none at 3.82 Å), +5.3; half at 2.70 Å, none at 3.73 Å and all at 3.82 Å, +21; 1/4 at 2.70 Å, none at 3.73 Å and half at 3.82 Å, +35; all at 2.70 Å, all at 3.73 Å and none at 3.82 Å, +61. With each relaxed and with the full k-points, this state lies 4.0 meV per Fe below parallel spins. The list leaves out further states, from +105 up.", "Band gap (PBE+D3): none, so it is a metal. The density of states at the Fermi level, averaged over about 0.1 eV, is 0.73 per eV per atom."]}, "run_times": {"this_calculation": ["PBE+D3 single point, 14 runs: from 3 s (2 atoms, 294 k-points, spin-polarised) to 49 s (8 atoms, 504 k-points, spin-polarised, light settings) on 4 vCPUs (Intel Xeon), summing to 3.9 min.", "PBE+D3 relaxation, 5 runs (spin-polarised): from 18 s (4 atoms, 726 k-points, 5 steps) to 2.0 min (2 atoms, 7,776 k-points, 5 steps) on 4 vCPUs (Intel Xeon), summing to 5.2 min.", "PBE+D3 relaxation (4 atoms, 3,888 k-points, spin-polarised, 5 steps): 36 s on 16 vCPUs (AMD EPYC).", "PBE+D3 single point with band energies (4 atoms, 3,888 k-points, bands at 355 k-points, spin-polarised): 45 s on 4 vCPUs (Intel Xeon).", "s-dftd3, D3 dispersion energies at several volumes (2 atoms): 1 s on 4 vCPUs (AMD EPYC).", "Together these used 49 vCPU-minutes."]}}